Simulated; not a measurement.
{"formula": "CaGeO3", "space_group": "C2/c", "property": "electric field gradients and quadrupole couplings", "method": {"name": "r²SCAN", "program": "dft", "known_error": "In our tests on 74 crystals, 83 quadrupole couplings of various elements lay typically 10% from the measured ones, and within 25% four times in five, though small ones can be far off."}, "notes": ["The gradients are for atoms at rest. Vzz is the tensor's principal value of largest size. A coupling is the size of eQVzz/h, for the isotope's tabulated quadrupole moment Q (Stone, IAEA, INDC(NDS)-0833, 2021). A site's number counts its element's sites in the structure's order.", "The remaining notes are on the crystal's structure and ground state.", "The gap in r²SCAN is typically 20 to 30% too narrow, by our tests."], "caution": "Some of these results are doubtful; see the notes after them.", "values": {"sites": {"Ca1": {"Vzz_1e21_V_per_m2": 1.89, "asymmetry": 0.88, "isotope": "43Ca", "quadrupole_coupling_size_MHz": 1.86, "highest_NQR_line_MHz": 0.366}, "Ca2": {"Vzz_1e21_V_per_m2": -4.57, "asymmetry": 0.01, "isotope": "43Ca", "quadrupole_coupling_size_MHz": 4.51, "highest_NQR_line_MHz": 0.967}, "Ge": {"Vzz_1e21_V_per_m2": -12.2, "asymmetry": 0.5, "isotope": "73Ge", "quadrupole_coupling_size_MHz": 58.0, "highest_NQR_line_MHz": 9.47}, "O1": {"Vzz_1e21_V_per_m2": 9.79, "asymmetry": 0.17, "Vzz_axis": "towards a neighbouring Ge", "isotope": "17O", "quadrupole_coupling_size_MHz": 6.06, "highest_NQR_line_MHz": 1.81}, "O2": {"Vzz_1e21_V_per_m2": 10.1, "asymmetry": 0.06, "Vzz_axis": "towards a neighbouring Ge", "isotope": "17O", "quadrupole_coupling_size_MHz": 6.23, "highest_NQR_line_MHz": 1.87}, "O3": {"Vzz_1e21_V_per_m2": 10.5, "asymmetry": 0.63, "Vzz_axis": "at 23° to its shortest bond (to Ge)", "isotope": "17O", "quadrupole_coupling_size_MHz": 6.51, "highest_NQR_line_MHz": 1.83}}}, "structure": {"cell": {"a": 10.373, "b": 9.636, "c": 5.481, "beta": 102.03}, "sites": [["Ca", "4e", 0, 0.0959, 0.25], ["Ca", "4e", 0, 0.6958, 0.25], ["Ge", "8f", 0.2107, 0.4065, 0.2691], ["O", "8f", 0.1194, 0.0997, 0.6559], ["O", "8f", 0.1278, 0.2629, 0.139], ["O", "8f", 0.1493, 0.457, 0.5432]], "relaxed_in": "r²SCAN", "starting_structure": "a calculated one from the Alexandria database"}, "ground_state": {"method": "r²SCAN", "program": "dft", "energy_above_hull_meV_per_atom": 14, "magnetic_order": "none"}, "notes_on_the_results": {"notes": ["By Löwdin's projections, O1's p orbital along the axis of Vzz holds 1.53 electrons, and the two across it 1.77 each on average; O2's p orbital along the axis of Vzz holds 1.53 electrons, and the two across it 1.77 each on average; O3's p orbital along the axis of Vzz holds 1.51 electrons, and the two across it 1.78 each on average. These counts move charge from anions to cations, so they compare only between sites with like neighbours, and to about 0.03 electron. In our tests such counts followed large changes of a gradient, but not always those of about 10%.", "Where the asymmetry is near 1, Vzz's sign and axis say little.", "The remaining notes are on the crystal's structure and ground state.", "The crystal lies 14 meV per atom above another structure of this formula, one from the Materials Project in space group I4_1/a."]}, "run_times": {"this_property": ["r²SCAN single point with electric field gradients (20 atoms, 144 k-points): 8 s on 16 vCPUs (AMD EPYC).", "r²SCAN single point (20 atoms, 144 k-points): 8 s on 16 vCPUs (AMD EPYC).", "Together these used 4.3 vCPU-minutes."]}}